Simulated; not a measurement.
{"formula": "La5Ge2Si", "space_group": "I4/mcm", "property": "a calculation that gave no result", "of": {"calculation": "magnetocrystalline anisotropy", "settings": {"functional": "r2SCAN", "self-consistent": false}}, "method": {"name": "magnetocrystalline anisotropy, for the crystal as relaxed in r²SCAN", "program": "dft"}, "notes": ["The remaining notes are on the crystal's structure and ground state.", "r²SCAN can give a metal moments that are too large, or that the real one lacks, and can choose the wrong order."], "structure": {"cell": {"a": 8.117, "c": 13.987}, "sites": [["La", "4c", 0, 0, 0], ["La", "16l", 0.1756, 0.6756, 0.1486], ["Ge", "8h", 0.3795, 0.8795, 0], ["Si", "4a", 0, 0, 0.25]], "relaxed_in": "r²SCAN", "starting_structure": "a calculated one from the Alexandria database"}, "ground_state": {"method": "r²SCAN", "program": "dft", "energy_above_hull_meV_per_atom": 43, "magnetic_order": "ferromagnetic"}, "notes_on_the_results": {"notes": ["The anisotropy is not settled, since the spins' response to spin–orbit coupling could not be solved."]}, "run_times": {"this_calculation": ["r²SCAN single point with force-theorem magnetic anisotropy, stopped by an error, 2 runs (16 atoms, 5×5×5 k-mesh, spin-polarised): 72 s to 3.5 min each on 16 vCPUs (AMD EPYC)."]}}